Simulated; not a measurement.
{"material": "Cu(001) on MoB₂(01−12) (rhombohedral MoB₂ structure)", "family": "metal films on borides", "design": {"metal": "Cu(001)", "substrate": "MoB2(01-12)"}, "interface": "Cu(001) on MoB₂(01−12) (rhombohedral MoB₂ structure)", "metal_structure": "fcc", "model": "A clean film on a clean face, at 0 K. It is strained to a common cell with at least six of its atoms to a layer, and never to a smaller one or a multiple of that, even where the two lattices match, so it usually meets the face at many different sites. The work of adhesion is the work to part them, or twice the metal's surface energy if that is less. The contact angle follows from it by the Young–Dupré equation.", "method": "r²SCAN+rVV10 with PAW at 450 eV, in the DFT code. The learned potential PET-MAD searched for the face's reconstruction and the film's placing, and DFT relaxed the lowest that it found, with the ceramic's lower half held and the film's outer layers rigid. There is no dipole correction. Each material's crystal and surface energy, and an insulator's band edges, were calculated once beforehand, and aren't among this design's timed runs.", "check_against_measurements": {"summary": "The work of adhesion was compared with published wetting, mostly read at second hand (Samsonov 1973, Passerone 2006 and 2007, and others). Nearly all is of liquid drops, whose works were divided by 0.78, the median ratio of the liquids' measured tensions to the calculated surface energies. On 18 pairs, changes were 1.21 J/m² off, against 1.36 for predicting none. All 18 were calculated to wet fully, though 13 were measured at over 90°, perhaps on oxidised faces. Each value is then twice the metal's surface energy, whatever the substrate. With one disputed pair, Cu on TiB₂, the method is no better than predicting no change. The height is unchecked. Those pairs are all on TiB₂, ZrB₂ and HfB₂, so the other borides are unchecked, as are films of Sb, Bi and compounds.", "properties": {"work of adhesion": {"bar": "missed, with an error in a change of 1.21 J/m² where at most 0.45 was allowed, and 55% of signs right where 80% were needed", "least_change_taken_as_resolved": "1.3 J/m²"}}}, "known_limit": "The work to part is the strained film's, while the metal's surface energy is the unstrained one. The contact angle, the cap on the work of adhesion and any interface energy therefore mix the two, and may be biased where the strain changes the film's area by over 5%, as it does in this cell. The size of that bias wasn't calculated.", "caution": "Some of these results are doubtful; see the notes after them.", "work_of_adhesion_J_per_m2": 3.51, "work_to_part_J_per_m2": 3.51, "work_to_part_before_sides_relax_J_per_m2": 4.2, "work_to_part_by_PET_MAD_J_per_m2": 2.77, "given_back_as_sides_relax_J_per_m2": {"film": 0.41, "ceramic": 0.29}, "contact_angle_degrees": 43, "metal_surface_energy_J_per_m2": 2.02, "ceramic_surface_energy_mean_of_both_faces_J_per_m2": 3.27, "first_layer_above_highest_ceramic_atom_angstrom": 1.57, "first_layer_to_nearest_ceramic_atom": {"Cu–Mo": {"least_angstrom": 2.44, "mean_angstrom": 2.64, "film_atoms": 15, "film_atoms_near_the_least": 10, "near_means_within_angstrom": 0.35}, "Cu–B": {"least_angstrom": 2.13, "mean_angstrom": 2.3, "film_atoms": 15, "film_atoms_near_the_least": 15, "near_means_within_angstrom": 0.35}}, "in_the_top_angstrom_of_a_cell_of_the_bare_face": "1 Mo and 4 B", "area_angstrom2": 86.2, "film_principal_strains": [-0.0438, -0.0517], "angle_as_laid_between_film_shortest_in_plane_bond_and_face_shortest_repeat_degrees": 0.0, "k_mesh": [4, 2, 1], "crystals": ["MoB₂ is indexed in R-3m, with a = 3.010 Å, c = 20.848 Å, as DFT relaxed it. It started from the Materials Project's entry mp-2331, which PET-MAD relaxed first."], "structure_relaxed_by_PET_MAD": {"cell_angstrom": [[0.0, 7.163, 0.0], [-12.038, 0.0, 0.0], [0.0, 0.0, 27.351]], "elements": ["Mo", "Mo", "Mo", "Mo", "B", "B", "B", "B", "B", "B", "B", "B", "B", "B", "B", "B", "B", "B", "B", "B", "Mo", "Mo", "Mo", "Mo", "Mo", "Mo", "Mo", "Mo", "B", "B", "B", "B", "B", "B", "B", "B", "B", "B", "B", "B", "B", "B", "B", "B", "Mo", "Mo", "Mo", "Mo", "Mo", "Mo", "Mo", "Mo", "B", "B", "B", "B", "B", "B", "B", "B", "B", "B", "B", "B", "B", "B", "B", "B", "Mo", "Mo", "Mo", "Mo", "Mo", "Mo", "Mo", "Mo", "B", "B", "B", "B", "B", "B", "B", "B", "B", "B", "B", "B", "B", "B", "B", "B", "Mo", "Mo", "Mo", "Mo", "Cu", "Cu", "Cu", "Cu", "Cu", "Cu", "Cu", "Cu", "Cu", "Cu", "Cu", "Cu", "Cu", "Cu", "Cu", "Cu", "Cu", "Cu", "Cu", "Cu", "Cu", "Cu", "Cu", "Cu", "Cu", "Cu", "Cu", "Cu", "Cu", "Cu", "Cu", "Cu", "Cu", "Cu", "Cu", "Cu", "Cu", "Cu", "Cu", "Cu", "Cu", "Cu", "Cu", "Cu", "Cu", "Cu", "Cu", "Cu", "Cu", "Cu", "Cu", "Cu", "Cu", "Cu", "Cu", "Cu", "Cu", "Cu", "Cu", "Cu"], "positions_angstrom": [[-7.524, 6.334, 5.5], [-4.514, 6.334, 5.5], [-1.504, 6.334, 5.5], [-10.533, 6.334, 5.5], [-9.029, 0.826, 5.688], [-6.019, 0.826, 5.688], [-3.009, 0.826, 5.688], [-12.038, 0.826, 5.688], [-7.523, 4.21, 6.178], [-4.514, 4.21, 6.178], [-1.504, 4.21, 6.178], [-10.533, 4.21, 6.178], [-9.028, 4.948, 6.463], [-6.018, 4.948, 6.463], [-3.009, 4.948, 6.463], [-12.038, 4.948, 6.463], [-7.524, 1.199, 6.361], [-4.514, 1.199, 6.361], [-1.505, 1.199, 6.361], [-10.533, 1.199, 6.361], [-9.028, 2.784, 7.095], [-6.019, 2.784, 7.095], [-3.009, 2.784, 7.095], [-12.038, 2.784, 7.095], [-9.028, 6.914, 7.822], [-6.019, 6.914, 7.822], [-3.009, 6.914, 7.822], [-12.038, 6.914, 7.822], [-7.524, 1.432, 8.251], [-4.514, 1.432, 8.251], [-1.505, 1.432, 8.251], [-10.533, 1.432, 8.251], [-9.028, 4.78, 8.394], [-6.019, 4.78, 8.394], [-3.009, 4.78, 8.394], [-12.038, 4.78, 8.394], [-7.524, 5.577, 9.05], [-4.514, 5.577, 9.05], [-1.505, 5.577, 9.05], [-10.533, 5.577, 9.05], [-9.029, 1.691, 9.107], [-6.019, 1.691, 9.107], [-3.009, 1.691, 9.107], [-12.038, 1.691, 9.107], [-7.524, 3.424, 9.582], [-4.514, 3.424, 9.582], [-1.505, 3.424, 9.582], [-10.534, 3.424, 9.582], [-7.527, 0.389, 10.394], [-4.518, 0.383, 10.376], [-1.499, 0.384, 10.377], [-10.529, 0.389, 10.396], [-9.03, 2.102, 10.843], [-6.027, 2.091, 10.834], [-3.009, 2.086, 10.822], [-12.031, 2.091, 10.836], [-7.528, 5.386, 10.904], [-4.518, 5.384, 10.89], [-1.5, 5.385, 10.891], [-10.529, 5.386, 10.906], [-9.03, 6.22, 11.604], [-6.023, 6.218, 11.582], [-3.009, 6.215, 11.561], [-12.035, 6.218, 11.585], [-7.526, 2.349, 11.699], [-4.517, 2.338, 11.662], [-1.501, 2.339, 11.664], [-10.531, 2.35, 11.701], [-9.028, 4.063, 12.142], [-6.016, 4.059, 12.112], [-3.009, 4.055, 12.086], [-12.04, 4.06, 12.116], [-9.026, 1.024, 12.919], [-6.01, 1.015, 12.906], [-3.008, 1.004, 12.868], [-12.043, 1.016, 12.91], [-7.522, 2.66, 13.47], [-4.511, 2.658, 13.397], [-1.506, 2.657, 13.402], [-10.534, 2.663, 13.472], [-9.027, 6.023, 13.455], [-6.004, 6.025, 13.432], [-3.01, 6.022, 13.409], [-12.052, 6.026, 13.436], [-7.518, 6.828, 14.113], [-4.504, 6.788, 14.071], [-1.517, 6.79, 14.077], [-10.537, 6.833, 14.122], [-9.027, 2.935, 14.345], [-5.995, 2.892, 14.291], [-3.011, 2.895, 14.236], [-12.06, 2.897, 14.297], [-7.45, 4.656, 14.475], [-4.467, 4.623, 14.431], [-1.556, 4.624, 14.433], [-10.592, 4.66, 14.479], [-13.797, 8.558, 15.338], [-11.437, 8.364, 15.719], [-9.052, 8.318, 15.736], [-6.673, 8.369, 15.683], [-16.336, 8.564, 15.327], [-12.639, 6.214, 16.2], [-10.249, 6.241, 16.385], [-7.882, 6.223, 16.373], [-5.489, 6.223, 16.173], [-15.077, 6.384, 15.973], [-12.531, 10.609, 16.365], [-10.18, 10.47, 16.494], [-7.92, 10.475, 16.483], [-5.558, 10.616, 16.359], [-15.061, 10.643, 16.32], [-13.863, 9.579, 18.164], [-11.469, 9.537, 18.251], [-9.044, 9.537, 18.329], [-6.622, 9.528, 18.239], [-4.229, 9.642, 18.184], [-13.908, 7.242, 18.07], [-11.511, 7.222, 18.186], [-9.07, 7.24, 18.228], [-6.638, 7.21, 18.18], [-4.252, 7.308, 18.039], [-13.858, 4.849, 18.032], [-11.448, 4.821, 18.112], [-9.046, 4.835, 18.143], [-6.64, 4.811, 18.107], [-4.225, 4.91, 17.999], [-12.666, 8.395, 20.071], [-10.258, 8.395, 20.071], [-7.85, 8.395, 20.071], [-5.443, 8.395, 20.071], [-15.074, 8.395, 20.071], [-12.666, 6.007, 20.071], [-10.258, 6.007, 20.071], [-7.85, 6.007, 20.071], [-5.443, 6.007, 20.071], [-15.074, 6.007, 20.071], [-12.666, 10.783, 20.071], [-10.258, 10.783, 20.071], [-7.85, 10.783, 20.071], [-5.443, 10.783, 20.071], [-15.074, 10.783, 20.071], [-13.87, 9.589, 21.851], [-11.462, 9.589, 21.851], [-9.054, 9.589, 21.851], [-6.647, 9.589, 21.851], [-4.239, 9.589, 21.851], [-13.87, 7.201, 21.851], [-11.462, 7.201, 21.851], [-9.054, 7.201, 21.851], [-6.647, 7.201, 21.851], [-4.239, 7.201, 21.851], [-13.87, 4.813, 21.851], [-11.462, 4.813, 21.851], [-9.054, 4.813, 21.851], [-6.647, 4.813, 21.851], [-4.239, 4.813, 21.851]]}, "structure_relaxed_by_DFT": {"cell_angstrom": [[0.0, 7.163, 0.0], [-12.038, 0.0, 0.0], [0.0, 0.0, 27.351]], "elements": ["Mo", "Mo", "Mo", "Mo", "B", "B", "B", "B", "B", "B", "B", "B", "B", "B", "B", "B", "B", "B", "B", "B", "Mo", "Mo", "Mo", "Mo", "Mo", "Mo", "Mo", "Mo", "B", "B", "B", "B", "B", "B", "B", "B", "B", "B", "B", "B", "B", "B", "B", "B", "Mo", "Mo", "Mo", "Mo", "Mo", "Mo", "Mo", "Mo", "B", "B", "B", "B", "B", "B", "B", "B", "B", "B", "B", "B", "B", "B", "B", "B", "Mo", "Mo", "Mo", "Mo", "Mo", "Mo", "Mo", "Mo", "B", "B", "B", "B", "B", "B", "B", "B", "B", "B", "B", "B", "B", "B", "B", "B", "Mo", "Mo", "Mo", "Mo", "Cu", "Cu", "Cu", "Cu", "Cu", "Cu", "Cu", "Cu", "Cu", "Cu", "Cu", "Cu", "Cu", "Cu", "Cu", "Cu", "Cu", "Cu", "Cu", "Cu", "Cu", "Cu", "Cu", "Cu", "Cu", "Cu", "Cu", "Cu", "Cu", "Cu", "Cu", "Cu", "Cu", "Cu", "Cu", "Cu", "Cu", "Cu", "Cu", "Cu", "Cu", "Cu", "Cu", "Cu", "Cu", "Cu", "Cu", "Cu", "Cu", "Cu", "Cu", "Cu", "Cu", "Cu", "Cu", "Cu", "Cu", "Cu", "Cu", "Cu"], "positions_angstrom": [[-7.524, 6.334, 5.5], [-4.514, 6.334, 5.5], [-1.504, 6.334, 5.5], [-10.533, 6.334, 5.5], [-9.029, 0.826, 5.688], [-6.019, 0.826, 5.688], [-3.009, 0.826, 5.688], [-12.038, 0.826, 5.688], [-7.523, 4.21, 6.178], [-4.514, 4.21, 6.178], [-1.504, 4.21, 6.178], [-10.533, 4.21, 6.178], [-9.028, 4.948, 6.463], [-6.018, 4.948, 6.463], [-3.009, 4.948, 6.463], [-12.038, 4.948, 6.463], [-7.524, 1.199, 6.361], [-4.514, 1.199, 6.361], [-1.505, 1.199, 6.361], [-10.533, 1.199, 6.361], [-9.028, 2.784, 7.095], [-6.019, 2.784, 7.095], [-3.009, 2.784, 7.095], [-12.038, 2.784, 7.095], [-9.028, 6.914, 7.822], [-6.019, 6.914, 7.822], [-3.009, 6.914, 7.822], [-12.038, 6.914, 7.822], [-7.524, 1.432, 8.251], [-4.514, 1.432, 8.251], [-1.505, 1.432, 8.251], [-10.533, 1.432, 8.251], [-9.028, 4.78, 8.394], [-6.019, 4.78, 8.394], [-3.009, 4.78, 8.394], [-12.038, 4.78, 8.394], [-7.524, 5.577, 9.05], [-4.514, 5.577, 9.05], [-1.505, 5.577, 9.05], [-10.533, 5.577, 9.05], [-9.029, 1.691, 9.107], [-6.019, 1.691, 9.107], [-3.009, 1.691, 9.107], [-12.038, 1.691, 9.107], [-7.524, 3.424, 9.582], [-4.514, 3.424, 9.582], [-1.505, 3.424, 9.582], [-10.534, 3.424, 9.582], [-7.528, 0.384, 10.403], [-4.519, 0.377, 10.386], [-1.5, 0.378, 10.387], [-10.53, 0.385, 10.404], [-9.029, 2.109, 10.828], [-6.025, 2.097, 10.819], [-3.009, 2.089, 10.809], [-12.033, 2.098, 10.82], [-7.529, 5.39, 10.892], [-4.519, 5.387, 10.875], [-1.5, 5.387, 10.876], [-10.529, 5.39, 10.893], [-9.029, 6.198, 11.59], [-6.021, 6.19, 11.565], [-3.01, 6.185, 11.543], [-12.037, 6.191, 11.568], [-7.526, 2.358, 11.687], [-4.517, 2.342, 11.655], [-1.502, 2.343, 11.657], [-10.532, 2.358, 11.689], [-9.028, 4.058, 12.151], [-6.012, 4.05, 12.12], [-3.01, 4.043, 12.093], [-12.046, 4.051, 12.123], [-9.029, 1.028, 12.905], [-6.017, 1.015, 12.892], [-3.01, 1.002, 12.859], [-12.041, 1.017, 12.894], [-7.522, 2.672, 13.464], [-4.512, 2.668, 13.397], [-1.508, 2.668, 13.4], [-10.536, 2.673, 13.468], [-9.029, 6.021, 13.445], [-6.009, 6.019, 13.41], [-3.011, 6.014, 13.376], [-12.049, 6.019, 13.414], [-7.514, 6.816, 14.075], [-4.5, 6.78, 14.039], [-1.521, 6.781, 14.041], [-10.543, 6.818, 14.079], [-9.028, 2.934, 14.342], [-5.998, 2.896, 14.292], [-3.012, 2.893, 14.244], [-12.06, 2.899, 14.297], [-7.46, 4.665, 14.47], [-4.475, 4.638, 14.419], [-1.551, 4.639, 14.42], [-10.592, 4.667, 14.475], [-13.799, 8.537, 15.345], [-11.423, 8.385, 15.687], [-9.054, 8.347, 15.722], [-6.682, 8.389, 15.674], [-16.336, 8.542, 15.337], [-12.638, 6.25, 16.184], [-10.241, 6.248, 16.36], [-7.861, 6.248, 16.354], [-5.462, 6.256, 16.169], [-15.067, 6.373, 15.979], [-12.534, 10.624, 16.345], [-10.192, 10.502, 16.487], [-7.931, 10.508, 16.472], [-5.574, 10.63, 16.337], [-15.068, 10.65, 16.294], [-13.87, 9.59, 18.128], [-11.473, 9.553, 18.223], [-9.055, 9.532, 18.288], [-6.643, 9.559, 18.214], [-4.244, 9.592, 18.127], [-13.873, 7.25, 18.076], [-11.478, 7.24, 18.16], [-9.047, 7.238, 18.198], [-6.617, 7.242, 18.154], [-4.218, 7.25, 18.072], [-13.877, 4.858, 18.008], [-11.47, 4.838, 18.1], [-9.056, 4.837, 18.13], [-6.645, 4.84, 18.093], [-4.239, 4.859, 18.004], [-12.666, 8.402, 20.029], [-10.258, 8.402, 20.029], [-7.85, 8.402, 20.029], [-5.443, 8.402, 20.029], [-15.074, 8.402, 20.029], [-12.666, 6.014, 20.029], [-10.258, 6.014, 20.029], [-7.85, 6.014, 20.029], [-5.443, 6.014, 20.029], [-15.074, 6.014, 20.029], [-12.666, 10.79, 20.029], [-10.258, 10.79, 20.029], [-7.85, 10.79, 20.029], [-5.443, 10.79, 20.029], [-15.074, 10.79, 20.029], [-13.87, 9.596, 21.81], [-11.462, 9.596, 21.81], [-9.054, 9.596, 21.81], [-6.647, 9.596, 21.81], [-4.239, 9.596, 21.81], [-13.87, 7.208, 21.81], [-11.462, 7.208, 21.81], [-9.054, 7.208, 21.81], [-6.647, 7.208, 21.81], [-4.239, 7.208, 21.81], [-13.87, 4.82, 21.81], [-11.462, 4.82, 21.81], [-9.054, 4.82, 21.81], [-6.647, 4.82, 21.81], [-4.239, 4.82, 21.81]]}, "notes_on_the_results": {"warnings": ["The first layer's atoms have moved sideways against one another by 0.6 Å in rms, so that layer has turned or rearranged under the rest of the film, and the results are for that structure. In PET-MAD this placing takes 2.77 J/m² to part, against a median of 2.77 for all 16."]}, "run_times": ["search of a film's placings with PET-MAD (156 atoms): 320 s on 16 vCPUs (AMD EPYC).", "r²SCAN+rVV10 relaxation of a slab, 5 runs (60 to 156 atoms): 55 to 878 s each on 16 vCPUs (AMD EPYC, Intel Xeon)."]}